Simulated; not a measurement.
{"formula": "GaAlP2", "space_group": "R3m", "property": "point defect", "of": {"defect": "P on Al's site"}, "method": {"name": "HSE06 supercell at one k-point, with the atoms held where r²SCAN left them after a search in PBEsol, and corrected for its size", "program": "VASP 6.6.1, with our DFT code for the band gap and the permittivities, and pydefect 0.10.1 for the correction", "known_error": "This sort of defect wasn't checked systematically, but donors' levels deeper than 0.1 eV were 0.3 eV from measured ones on average, and anion vacancies' 0.5 eV."}, "notes": ["Charges from +2 to −4 were calculated, in a supercell of 48 atoms whose images lie 10.2 Å apart. There, at one mean-value k-point, away from Γ, VASP relaxed 24 defect structures with PBEsol, and then, with r²SCAN, the best at each charge that the defect held. A relaxation stops, often at its first step in the second functional, once it is predicted to gain under 4 meV more in the first or 8 meV in the second, and that gain is counted. One that runs out of steps may have up to 50 meV left. The size correction (after Kumagai and Oba) uses a static permittivity of 10.4 to 10.5 by axis.", "Only the nearest neighbours are listed, so longer bonds may be left out.", "The remaining notes are on the crystal's structure and ground state.", "The gap in r²SCAN is typically 20 to 30% too narrow, by our tests."], "caution": "Some of these results are doubtful; see the notes after them.", "structure": {"cell": {"a": 3.866, "c": 18.936}, "sites": [["Ga", "3a", 0, 0, 0], ["Al", "3a", 0, 0, 0.4997], ["P", "3a", 0, 0, 0.125], ["P", "3a", 0, 0, 0.6249]], "relaxed_in": "r²SCAN", "starting_structure": "a guess, made by putting other elements into another crystal's structure, and relaxing or resizing it with learned potentials"}, "values": {"host_band_gap_eV": 2.26, "stable_charges": [2, 1, 0, -1], "transition_levels": [{"charges": "+2/+1", "above_valence_band_eV": 1.26, "below_conduction_band_eV": 1.01}, {"charges": "+1/0", "above_valence_band_eV": 1.39, "below_conduction_band_eV": 0.87}, {"charges": "0/-1", "above_valence_band_eV": 2.19, "below_conduction_band_eV": 0.07}]}, "ground_state": {"method": "r²SCAN", "program": "our DFT code", "energy_above_hull_meV_per_atom": 3, "magnetic_order": "none"}, "notes_on_the_results": {"notes": ["VASP then ran HSE06 on five of the defect's structures and on the perfect cell, with the atoms held. Those are the states that were stable in r²SCAN or might become so, and the hybrid hasn't tested any other charge. The valence-band top is the perfect cell's highest level, moved by r²SCAN's step from its k-point to the true top, and the gap of 2.3 eV is HSE06's by our DFT code.", "As the Fermi level rises through the gap, the defect's charge goes from +2 to +1, then 0, then −1. (+2/+1) lies 1.26 eV above the valence-band top and 1.01 eV below the conduction-band bottom. (+1/0) lies 1.39 eV above the valence-band top and 0.87 eV below the conduction-band bottom. (0/−1) lies 2.19 eV above the valence-band top and 0.07 eV below the conduction-band bottom.", "Counting from the valence-band top, the study from r²SCAN's energies, in the same gap, has (+2/+1) at 1.17 eV; (+1/0) at 1.44 eV; (0/−1) at 2.10 eV.", "At a charge of +2, it has 4 P at 2.25 Å, where Al had 4 P at 2.37 Å. At a charge of +1, with one unpaired electron and 57% of the atoms' spin on two P, it has 4 P at 2.29 to 2.41 Å, where Al had 4 P at 2.37 Å. At a charge of 0, it has 3 P at 2.24 Å, where Al had 4 P at 2.37 Å (of which 1 P is now 3.48 Å away), and lies 1.2 Å off the site. At a charge of −1, with one unpaired electron and 74% of the atoms' spin on three P, it has 3 P at 2.28 to 2.33 Å, where Al had 4 P at 2.37 Å (of which 1 P is now 3.25 Å away), and lies 1.0 Å off the site.", "The charge +1 is stable by only 0.06 eV, which is within this method's error, so it may not be stable at all. The level (0/−1) lies so near the conduction-band bottom that the charge −1 may not be stable."]}, "run_times": {"this_property": ["Our DFT code, r²SCAN single point (4 atoms, 108 k-points): 4 s on 4 vCPUs (AMD EPYC).", "Our DFT code, HSE06 single point with band energies (4 atoms, 108 k-points, bands at 1 k-point): 13 s on 16 vCPUs (AMD EPYC).", "Our DFT code, r²SCAN single point with band energies (4 atoms, 256 k-points, bands at 4 k-points): 3 s on 4 vCPUs (AMD EPYC).", "Our DFT code, r²SCAN DFPT Γ-point phonons, permittivity and Born charges with their ground state (4 atoms, 196 k-points, further k-points of its own for the field's response): 23 s on 4 vCPUs (AMD EPYC).", "pydefect, finite-size charge corrections, 30 runs: 1 to 3 s each on 4 vCPUs (AMD EPYC), summing to 55 s.", "Its runs, timed or not, include those on the perfect crystal, and the semilocal search for the defect's structures."]}}